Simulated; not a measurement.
{"formula": "MgPdPt", "space_group": "Pnma", "property": "relaxed structure and formation energy", "method": {"name": "r²SCAN", "program": "our DFT code", "known_error": "On alloys and other crystals with few anions or none in our tests, it missed measured formation enthalpies by 0.05 eV per atom and volumes by 1.5% on average. Its competing phases and elements may have used any of our builds. Put on one zero, their energies agreed within 0.13 meV per atom in nine of ten, but about one magnetic run in fifty ended in another state."}, "notes": ["A learned potential took the relaxation's first steps, and DFT finished it. No distortion of lower symmetry was looked for, except any that an order of spins or orbitals brings, so the crystal may be unstable against one.", "The values with spin–orbit coupling rest on a further run, with no atom moved. All the others leave it out. In our tests on six compounds, our DFT code and VASP differed by 0.01 eV per atom on average in the coupling's effect on the formation energy.", "The hull is built from a list of measured and predicted phases of these elements, in the same method. Most of those were relaxed by a learned potential and then loosely by DFT, which in a few left the potential's cell as it was.", "In our tests the cohesive energies of 22 transition metals missed by 0.4 eV per atom on average, and a compound carries its elements' errors in proportion.", "The states at the Fermi level are averaged over about 0.1 eV.", "The formation energy is relative to hcp Mg, fcc Pd (ferromagnetic in r²SCAN, unlike the real metal; the moments lower that metal by about 10 meV per Pd atom) and fcc Pt.", "Our list of phases has no other structure of this formula, so none was compared."], "values": {"formation_energy_eV_per_atom": -0.596, "energy_above_hull_meV_per_atom": 57, "cohesive_energy_eV_per_atom": 4.43, "band_gap_eV": 0.0, "states_at_fermi_level_per_eV_per_atom": 0.35, "unenhanced_sommerfeld_coefficient_mJ_per_K2_per_mol_of_atoms": 0.82, "density_g_per_cm3": 11.62, "volume_Å3_per_atom": 15.52, "magnetic_order": "none", "formation_energy_with_spin_orbit_eV_per_atom": -0.576, "band_gap_with_spin_orbit_eV": 0.0, "states_at_fermi_level_with_spin_orbit_per_eV_per_atom": 0.37, "dimensions_of_bonding": 3, "is_polar": false, "nearest_neighbours_Å": {"Mg–Pd": 2.7, "Pt–Pt": 2.73}, "neighbours": {"Mg": "5 Pd at 2.70 to 2.89 Å, 5 Pt (1 at 2.76, 2 at 2.77 and 2 at 2.82 Å) and 2 Mg at 2.99 Å [anticuboctahedron]", "Pd": "5 Mg at 2.70 to 2.89 Å, 2 Pd at 2.74 Å and 5 Pt at 2.78 to 2.97 Å [anticuboctahedron]", "Pt": "2 Pt at 2.73 Å, 5 Mg (1 at 2.76, 2 at 2.77 and 2 at 2.82 Å) and 5 Pd at 2.78 to 2.97 Å [anticuboctahedron]"}, "lowest_mixture_of_other_formulas": [{"formula": "MgPd2", "space_group": "Pnma", "share_of_atoms": 0.5, "formation_energy_eV_per_atom": -0.587, "structure_is_from": "the Materials Project"}, {"formula": "MgPt3", "space_group": "Pm-3m", "share_of_atoms": 0.333, "formation_energy_eV_per_atom": -0.625, "structure_is_from": "the Materials Project"}, {"formula": "MgPt", "space_group": "P4/mmm", "share_of_atoms": 0.167, "formation_energy_eV_per_atom": -0.912, "structure_is_by_analogy": true}], "energy_above_that_mixture_meV_per_atom": 57}, "structure": {"cell": {"a": 4.881, "b": 4.503, "c": 8.473}, "sites": [["Mg", "4c", 0.1567, 0.25, 0.1482], ["Pd", "4c", 0.1579, 0.25, 0.4891], ["Pt", "4c", 0.1717, 0.25, 0.8225]], "relaxed_in": "r²SCAN", "before_relaxation": {"source": "a calculated one from the Alexandria database", "space_group": "Pnma", "cell": {"a": 4.901, "b": 4.541, "c": 8.59}, "sites": [["Mg", "4c", 0.1595, 0.25, 0.1487], ["Pd", "4c", 0.1606, 0.25, 0.491], ["Pt", "4c", 0.1723, 0.25, 0.8229]]}}, "notes_on_the_results": {"notes": ["No lower state came from starting with parallel spins."]}, "run_times": {"relaxation_and_ground_state": ["The learned potential PET-MAD, first guess at the structure, which DFT may not use (12 atoms): 19 s on 4 vCPUs (AMD EPYC).", "Our DFT code, r²SCAN single point, 5 runs (12 atoms): from 15 s (48 k-points, spin-polarised) to 37 s (448 k-points) on 4 vCPUs (AMD EPYC), summing to 1.9 min.", "Our DFT code, r²SCAN relaxation (12 atoms, 216 k-points, 5 steps): 13 s on 16 vCPUs (AMD EPYC).", "Our DFT code, r²SCAN single point with band energies (12 atoms, 252 k-points, bands at 228 k-points): 12 s on 16 vCPUs (AMD EPYC).", "Our DFT code, r²SCAN single point with density of states (12 atoms, 108 k-points, 864-point k-mesh for the density of states): 13 s on 16 vCPUs (AMD EPYC).", "Our DFT code, r²SCAN+SOC single point with density of states (12 atoms, 108 k-points, 864-point k-mesh for the density of states): 45 s on 16 vCPUs (AMD EPYC).", "Together these used 31 vCPU-minutes."]}}